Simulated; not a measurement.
{"formula": "CuC3N3H4Cl", "space_group": "P-1", "property": "electric field gradients and quadrupole couplings", "method": {"name": "r²SCAN+rVV10", "program": "dft", "known_error": "In our tests on 74 crystals, 83 quadrupole couplings of various elements lay typically 10% from the measured ones, and within 25% four times in five, though small ones can be far off."}, "notes": ["The gradients are for atoms at rest. Vzz is the tensor's principal value of largest size. A coupling is the size of eQVzz/h, for the isotope's tabulated quadrupole moment Q (Stone, IAEA, INDC(NDS)-0833, 2021). A site's number counts its element's sites in the structure's order.", "Our tests had no ²H, and no ¹⁴N in a molecule. Where water or a CH₃, NH₃ or NH₄ group turns, a measured coupling is an average, and can be far smaller.", "The remaining notes are on the crystal's structure and ground state.", "r²SCAN binds monovalent Cu in halides too weakly against divalent Cu and the metal, by 0.3 to 0.5 eV for each Cu atom in our tests against measurement. So it makes the real CuCl, CuBr and CuI unstable, and halides with less Cu too stable.", "r²SCAN+rVV10 puts Cu's and Ag's filled d levels too high, so such a compound's gap is typically 0.6 to 1.1 eV too narrow, and can close."], "caution": "Some of these results are doubtful; see the notes after them.", "values": {"sites": {"Cu": {"Vzz_1e21_V_per_m2": 5.57, "asymmetry": 0.87, "Vzz_axis": "at 86° to its shortest bond (to N)", "isotope": "63Cu", "quadrupole_coupling_size_MHz": 29.6, "highest_NQR_line_MHz": 16.6}, "C1": {"Vzz_1e21_V_per_m2": -2.34, "asymmetry": 0.03}, "C2": {"Vzz_1e21_V_per_m2": -2.31, "asymmetry": 0.01}, "C3": {"Vzz_1e21_V_per_m2": 3.91, "asymmetry": 0.43}, "N1": {"Vzz_1e21_V_per_m2": 6.64, "asymmetry": 0.99, "isotope": "14N", "quadrupole_coupling_size_MHz": 3.28, "highest_NQR_line_MHz": 3.27}, "N2": {"Vzz_1e21_V_per_m2": -6.74, "asymmetry": 0.96, "isotope": "14N", "quadrupole_coupling_size_MHz": 3.33, "highest_NQR_line_MHz": 3.3}, "N3": {"Vzz_1e21_V_per_m2": -4.53, "asymmetry": 0.06, "isotope": "14N", "quadrupole_coupling_size_MHz": 2.24, "highest_NQR_line_MHz": 1.71}, "H1": {"Vzz_1e21_V_per_m2": 2.86, "asymmetry": 0.1, "isotope": "2H", "quadrupole_coupling_size_MHz": 0.198, "highest_NQR_line_MHz": 0.153}, "H2": {"Vzz_1e21_V_per_m2": 2.59, "asymmetry": 0.09, "isotope": "2H", "quadrupole_coupling_size_MHz": 0.179, "highest_NQR_line_MHz": 0.138}, "H3": {"Vzz_1e21_V_per_m2": 2.78, "asymmetry": 0.08, "isotope": "2H", "quadrupole_coupling_size_MHz": 0.192, "highest_NQR_line_MHz": 0.148}, "H4": {"Vzz_1e21_V_per_m2": 2.61, "asymmetry": 0.1, "isotope": "2H", "quadrupole_coupling_size_MHz": 0.18, "highest_NQR_line_MHz": 0.14}, "Cl": {"Vzz_1e21_V_per_m2": -6.1, "asymmetry": 0.35, "isotope": "35Cl", "quadrupole_coupling_size_MHz": 12.0, "highest_NQR_line_MHz": 6.14}}}, "structure": {"cell": {"a": 6.503, "b": 6.576, "c": 6.653, "alpha": 81.19, "beta": 66.52, "gamma": 87.49}, "sites": [["Cu", "2i", 0.0062, 0.2683, 0.4738], ["C", "2i", 0.2579, 0.8032, 0.7881], ["C", "2i", 0.3009, 0.1343, 0.7116], ["C", "2i", 0.456, 0.0472, 0.1063], ["N", "2i", 0.1222, 0.8714, 0.6906], ["N", "2i", 0.1487, 0.0843, 0.6436], ["N", "2i", 0.3739, 0.9626, 0.8023], ["H", "2i", 0.28, 0.6453, 0.8477], ["H", "2i", 0.3065, 0.9628, 0.2288], ["H", "2i", 0.3665, 0.2874, 0.6928], ["H", "2i", 0.4163, 0.2088, 0.077], ["Cl", "2i", 0.2804, 0.533, 0.2952]], "relaxed_in": "r²SCAN+rVV10", "starting_structure": "a measured one from the Crystallography Open Database"}, "ground_state": {"method": "r²SCAN+rVV10", "program": "dft", "energy_above_hull_meV_per_atom": 238, "magnetic_order": "none"}, "notes_on_the_results": {"notes": ["By Löwdin's projections, Cu's d orbitals hold 9.79 electrons, and dxy + dx²−y² − (dxz + dyz)/2 − dz² is 0.00, with z along the axis of Vzz. These counts move charge from anions to cations, so they compare only between sites with like neighbours, and to about 0.03 electron. A positive imbalance makes Vzz more positive, but uneven p orbitals, which aren't counted, often outweigh it.", "Where the asymmetry is near 1, Vzz's sign and axis say little.", "The remaining notes are on the crystal's structure and ground state.", "Its volume ends 6% smaller than in the measured structure from which it began. The calculation leaves out thermal and zero-point expansion."]}, "run_times": {"this_property": ["r²SCAN+rVV10 single point with electric field gradients (24 atoms, 150 k-points): 15 s on 16 vCPUs (AMD EPYC).", "r²SCAN+rVV10 single point (24 atoms, 150 k-points): 18 s on 16 vCPUs (AMD EPYC).", "Together these used 8.8 vCPU-minutes."]}}